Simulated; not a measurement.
{"material": "amorphous Zr₀.₈Ti₀.₂O₁.₂₂N₀.₅₂ on GaN", "family": "amorphous insulators on GaN and silicon carbide", "design": {"channel": "GaN", "host": "Zr", "guest": "Ti", "share": 0.2, "nitrogen": 0.3}, "what": "one cell of amorphous Zr₀.₈Ti₀.₂O₁.₂₂N₀.₅₂", "formula": "Ti8Zr30N20O46", "method": "Quenched from the melt with the learned potential PET-MAD, which also gave the vibrations, and relaxed with its cell in r²SCAN (our DFT code). The gap with vibrations is from one snapshot, so its difference from the gap at rest is noisy. A gap is at Γ. It passes over one filled level for every 20 anions, and up to as many empty ones that are spread over fewer than ten atoms. The optical permittivity is from r²SCAN in VASP.", "check_against_measurements": {"summary": "Barriers for holes were compared with 18 photoemission values from three groups, mostly of simple oxides on GaN. A change of insulator within one group's values was 0.63 eV off, against 1.03 eV for predicting no change, but among the metal oxides alone it was hardly better than predicting no change. Barriers for electrons failed the same check (1.6 eV off, no better than no change), and oxynitrides, the interface's own dipole and the other properties are unchecked.", "properties": {"barrier for holes": {"bar": "missed, with an error in a change of 0.63 eV, where 0.5 was allowed and predicting no change gives 1.03", "least_change_taken_as_resolved": "0.65 eV"}}, "failed": {"barrier for electrons": "an error in a change of 1.63 eV, against a bar of 0.50 and 1.60 for predicting no change"}}, "known_limit": "Against 12 measured cases on GaN and SiC, ten of this method's conduction edges were within about 0.8 eV, as often high as low. MgO's was about 3 eV too low, and that of an oxide of Al and Ti 1.5 eV too high. So a change in the barrier for electrons between insulators was no better than predicting none.", "caveats": ["By our own rule, a cell is partly crystallised if its cations' strongest Bragg peak is over half a perfect crystal's. Glassy ones have 0.15 to 0.4 of it, and some lie between.", "The hybrid's gaps of these glasses can miss those of real films by about 2 eV either way. Silica's is 9.9 eV against a measured 8.9 (Afanas'ev and Stesmans, 2000), and MgO's barriers on GaN are 2.3 eV for holes and 0.1 for electrons, against a measured 1.2 and 2.8 (Supardan and colleagues, 2019)."], "quench_ps": 13.8, "partly_crystallised": false, "density_g_cm3": 5.257, "optical_permittivity_zz": 6.015, "gap_ev": {"r2scan": 2.93, "hse06": 3.809, "dielectric_dependent_pbe0": 3.884, "dielectric_dependent_pbe0_with_vibrations": 3.789}, "cations": {"Ti": {"anions_around": 5.125, "median_bond_angstrom": 1.957}, "Zr": {"anions_around": 6.467, "median_bond_angstrom": 2.153}}, "largest_force_left_ev_angstrom": 0.369, "structure_from_learned_potential": {"lattice_angstrom": [[10.93, 0.0, 0.0], [0.0, 10.93, 0.0], [0.0, 0.0, 10.93]], "sites_fractional": [["N", 0.0285, 0.7167, 0.1021], ["O", 0.8894, 0.5192, 0.6759], ["Zr", 0.5133, 0.8543, 0.0899], ["O", 0.4462, 0.1401, 0.1119], ["Ti", 0.2978, 0.6593, 0.748], ["Zr", 0.2914, 0.3428, 0.6683], ["O", 0.9472, 0.2154, 0.9018], ["N", 0.5807, 0.4333, 0.1221], ["Zr", 0.2129, 0.7726, 0.9922], ["O", 0.259, 0.0418, 0.8161], ["O", 0.3311, 0.9004, 0.0742], ["O", 0.3079, 0.4924, 0.782], ["Zr", 0.6217, 0.1092, 0.2413], ["O", 0.1085, 0.407, 0.617], ["O", 0.4437, 0.7006, 0.6741], ["Zr", 0.3246, 0.0512, 0.6481], ["Zr", 0.0976, 0.8333, 0.6418], ["N", 0.9188, 0.8926, 0.2619], ["Zr", 0.5471, 0.815, 0.8031], ["O", 0.6381, 0.7832, 0.9623], ["Zr", 0.8556, 0.8305, 0.0877], ["O", 0.5789, 0.5016, 0.8614], ["Ti", 0.8008, 0.4983, 0.531], ["Ti", 0.0234, 0.0191, 0.3248], ["O", 0.9153, 0.7773, 0.6422], ["Zr", 0.6938, 0.5573, 0.2405], ["O", 0.0261, 0.904, 0.4728], ["O", 0.0152, 0.964, 0.7561], ["Zr", 0.8554, 0.8089, 0.4631], ["O", 0.4375, 0.7302, 0.434], ["N", 0.1865, 0.9612, 0.304], ["Zr", 0.2331, 0.0637, 0.1434], ["O", 0.6449, 0.4753, 0.6028], ["Ti", 0.4335, 0.3075, 0.166], ["O", 0.8637, 0.7352, 0.8817], ["N", 0.2728, 0.2415, 0.2668], ["Zr", 0.5802, 0.6608, 0.5357], ["Ti", 0.3584, 0.2146, 0.4187], ["O", 0.3426, 0.4614, 0.1824], ["N", 0.7033, 0.9534, 0.7653], ["O", 0.7889, 0.3564, 0.438], ["Ti", 0.0732, 0.2645, 0.5076], ["Zr", 0.0841, 0.0878, 0.8983], ["N", 0.7558, 0.6294, 0.4394], ["Zr", 0.5957, 0.3229, 0.4629], ["O", 0.8164, 0.9857, 0.5572], ["N", 0.0572, 0.3818, 0.3793], ["Zr", 0.6903, 0.0431, 0.9352], ["N", 0.6139, 0.2181, 0.9197], ["O", 0.6606, 0.2219, 0.6283], ["N", 0.7653, 0.2135, 0.1598], ["N", 0.1884, 0.7761, 0.8126], ["Zr", 0.9368, 0.2773, 0.2415], ["Zr", 0.1041, 0.5456, 0.4891], ["O", 0.8476, 0.4546, 0.2026], ["O", 0.478, 0.9489, 0.68], ["N", 0.9971, 0.669, 0.407], ["O", 0.4261, 0.0582, 0.4718], ["O", 0.2539, 0.9049, 0.5585], ["Zr", 0.4495, 0.5415, 0.999], ["N", 0.2241, 0.1904, 0.5474], ["O", 0.6743, 0.9669, 0.1124], ["N", 0.9639, 0.1649, 0.4025], ["Zr", 0.6216, 0.997, 0.5712], ["Zr", 0.9703, 0.5387, 0.0692], ["N", 0.0821, 0.3914, 0.13], ["O", 0.4107, 0.7213, 0.9126], ["O", 0.191, 0.6612, 0.6082], ["O", 0.3903, 0.3565, 0.9767], ["O", 0.9504, 0.2387, 0.6337], ["Zr", 0.9682, 0.354, 0.7795], ["N", 0.2218, 0.1877, 0.003], ["Zr", 0.8235, 0.1619, 0.5213], ["Ti", 0.8599, 0.8773, 0.7847], ["O", 0.7458, 0.7153, 0.1795], ["Zr", 0.5894, 0.3247, 0.7694], ["N", 0.4173, 0.224, 0.7463], ["Zr", 0.1981, 0.3833, 0.9641], ["O", 0.8647, 0.9643, 0.9494], ["O", 0.2502, 0.5205, 0.3849], ["O", 0.6507, 0.8344, 0.4962], ["Zr", 0.3927, 0.6051, 0.3003], ["O", 0.6707, 0.7008, 0.7101], ["O", 0.5527, 0.5246, 0.3756], ["Zr", 0.7628, 0.5801, 0.8193], ["O", 0.5072, 0.9793, 0.928], ["O", 0.2534, 0.5792, 0.005], ["O", 0.4907, 0.6683, 0.1498], ["N", 0.6678, 0.1203, 0.4189], ["Zr", 0.3487, 0.8926, 0.3829], ["O", 0.1525, 0.2882, 0.806], ["N", 0.5118, 0.2604, 0.3082], ["Ti", 0.1914, 0.3937, 0.2645], ["O", 0.7776, 0.3797, 0.8246], ["O", 0.0426, 0.1288, 0.1858], ["Zr", 0.7192, 0.3465, 0.0306], ["O", 0.0346, 0.4828, 0.9034], ["O", 0.4882, 0.9362, 0.2644], ["N", 0.4172, 0.3417, 0.5213], ["Zr", 0.3982, 0.1482, 0.9197], ["O", 0.7971, 0.5304, 0.9985], ["O", 0.1162, 0.9547, 0.0231], ["Zr", 0.0807, 0.7734, 0.2792], ["O", 0.269, 0.7434, 0.2736]]}, "structure_after_r2scan": {"lattice_angstrom": [[10.96, 0.23, 0.201], [0.23, 10.763, -0.071], [0.201, -0.071, 11.083]], "sites_fractional": [["N", 0.0325, 0.7435, 0.1118], ["O", 0.9219, 0.5219, 0.6273], ["Zr", 0.484, 0.8458, 0.0774], ["O", 0.4925, 0.1574, 0.0744], ["Ti", 0.3101, 0.6725, 0.7492], ["Zr", 0.3077, 0.3528, 0.6715], ["O", 0.9531, 0.2538, 0.9217], ["N", 0.5714, 0.437, 0.1129], ["Zr", 0.2014, 0.7861, 0.9865], ["O", 0.2701, 0.0526, 0.8175], ["O", 0.3087, 0.9187, 0.0706], ["O", 0.3262, 0.5102, 0.7929], ["Zr", 0.5888, 0.0887, 0.2251], ["O", 0.1323, 0.4135, 0.6229], ["O", 0.4566, 0.7128, 0.6683], ["Zr", 0.3426, 0.0552, 0.6468], ["Zr", 0.1097, 0.8232, 0.6352], ["N", 0.9106, 0.8811, 0.3211], ["Zr", 0.5617, 0.8251, 0.7831], ["O", 0.6072, 0.6991, 0.9273], ["Zr", 0.8546, 0.8425, 0.1483], ["O", 0.574, 0.4803, 0.8332], ["Ti", 0.8167, 0.4791, 0.4986], ["Ti", 0.0127, 0.0156, 0.3664], ["O", 0.9264, 0.798, 0.6712], ["Zr", 0.7053, 0.5104, 0.2168], ["O", 0.0411, 0.9751, 0.5379], ["O", 0.9995, 0.0006, 0.7768], ["Zr", 0.8498, 0.7941, 0.4963], ["O", 0.4212, 0.7143, 0.4279], ["N", 0.1704, 0.9459, 0.3169], ["Zr", 0.1775, 0.0596, 0.1462], ["O", 0.6577, 0.4583, 0.5743], ["Ti", 0.4538, 0.3255, 0.1449], ["O", 0.8708, 0.6975, 0.8991], ["N", 0.1887, 0.2504, 0.3404], ["Zr", 0.5824, 0.6559, 0.5175], ["Ti", 0.3381, 0.2266, 0.4236], ["O", 0.321, 0.4313, 0.2088], ["N", 0.7331, 0.9179, 0.8047], ["O", 0.752, 0.3782, 0.3651], ["Ti", 0.0747, 0.269, 0.4875], ["Zr", 0.0989, 0.1257, 0.8862], ["N", 0.7767, 0.6259, 0.4382], ["Zr", 0.5893, 0.3173, 0.4406], ["O", 0.7899, 0.9741, 0.5553], ["N", 0.0097, 0.417, 0.4063], ["Zr", 0.693, 0.0311, 0.9604], ["N", 0.6751, 0.202, 0.878], ["O", 0.6378, 0.2055, 0.5893], ["N", 0.7443, 0.1556, 0.1197], ["N", 0.1704, 0.7793, 0.8102], ["Zr", 0.8402, 0.2165, 0.2712], ["Zr", 0.0886, 0.5572, 0.5128], ["O", 0.84, 0.3769, 0.1645], ["O", 0.5153, 0.9715, 0.6689], ["N", 0.0335, 0.7328, 0.4682], ["O", 0.4283, 0.0592, 0.4598], ["O", 0.2721, 0.9037, 0.5658], ["Zr", 0.4595, 0.5557, 0.9684], ["N", 0.2384, 0.1949, 0.5707], ["O", 0.6574, 0.9118, 0.1178], ["N", 0.9435, 0.1665, 0.4461], ["Zr", 0.6199, 0.0191, 0.5159], ["Zr", 0.951, 0.5737, 0.052], ["N", 0.0752, 0.4478, 0.1315], ["O", 0.3907, 0.745, 0.9024], ["O", 0.2141, 0.6529, 0.6127], ["O", 0.3896, 0.3628, 0.9787], ["O", 0.9886, 0.2384, 0.6648], ["Zr", 0.9934, 0.395, 0.7631], ["N", 0.2205, 0.1984, 0.0285], ["Zr", 0.9163, 0.0775, 0.628], ["Ti", 0.8836, 0.8584, 0.8352], ["O", 0.8028, 0.6648, 0.1723], ["Zr", 0.6123, 0.3084, 0.7468], ["N", 0.4322, 0.2307, 0.7537], ["Zr", 0.1988, 0.411, 0.9852], ["O", 0.8663, 0.9426, 0.9925], ["O", 0.1924, 0.5714, 0.3504], ["O", 0.6336, 0.8309, 0.4702], ["Zr", 0.3884, 0.5924, 0.2839], ["O", 0.6844, 0.6963, 0.6837], ["O", 0.5587, 0.5312, 0.355], ["Zr", 0.7364, 0.5865, 0.8293], ["O", 0.5152, 0.9639, 0.9256], ["O", 0.2677, 0.5914, 0.0159], ["O", 0.4806, 0.6667, 0.135], ["N", 0.6879, 0.1304, 0.3685], ["Zr", 0.3458, 0.8863, 0.3844], ["O", 0.1672, 0.3046, 0.8245], ["N", 0.481, 0.2476, 0.2977], ["Ti", 0.1428, 0.4143, 0.2765], ["O", 0.8011, 0.3998, 0.7947], ["O", 0.0015, 0.1067, 0.2174], ["Zr", 0.7863, 0.3093, 0.9894], ["O", 0.0485, 0.5078, 0.901], ["O", 0.4627, 0.9411, 0.2474], ["N", 0.4058, 0.3638, 0.5089], ["Zr", 0.3904, 0.1591, 0.923], ["O", 0.7829, 0.5053, 0.9995], ["O", 0.1007, 0.9811, 0.0062], ["Zr", 0.1028, 0.7549, 0.2895], ["O", 0.2877, 0.7535, 0.2526]]}, "run_times": ["r²SCAN and HSE06 on the channel's crystal in our DFT code (4 atoms): 11 s on 16 vCPUs (Intel Xeon).", "melt, quench and vibrations of the glass with PET-MAD, 6 runs (104 atoms): 1,680 to 4,623 s each on 4 vCPUs (AMD EPYC).", "r²SCAN relaxation of the glass in our DFT code, 6 runs (104 atoms): 252 to 1,016 s each on 16 vCPUs (Intel Xeon).", "levels of the glass in our DFT code, once with HSE06 and twice with dielectric-dependent PBE0, 6 runs (104 atoms): 358 to 567 s each on 16 vCPUs (Intel Xeon).", "melt and quench of the insulator on the channel with PET-MAD, 10 runs (285 atoms): 1,431 to 3,702 s each on 16 vCPUs (AMD EPYC).", "r²SCAN relaxation of the stack in our DFT code, 10 runs (375 atoms): 422 to 1,217 s each on 16 vCPUs (Intel Xeon)."]}